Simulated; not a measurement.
{"formula": "Pd2IrSe6", "space_group": "C2/m", "property": "Bader charges", "method": {"name": "r²SCAN+rVV10, with Bader's analysis of the density", "program": "our DFT code", "known_error": "In our tests on over 100 crystals, our DFT code's and VASP's mean charges of an element differed by 0.01 e in the median, and by about 0.3 e at most, in perchlorates, where our DFT code's match a calculation with all the electrons."}, "notes": ["A Bader charge is not an oxidation state: in a salt it's usually smaller, and in an alloy it also counts how the atoms share the space.", "Our own script averages the atoms' charges, and gives any maximum of the density on a bond between two like atoms of a non-metal or metalloid to those atoms.", "Electrons between the atoms, as in an electride, count as an atom's unless the density has a maximum there.", "The values leave out spin–orbit coupling."], "caution": "The crystal's structure or ground state is in some doubt; see the notes after the results.", "values": {"mean_charges_e": {"Pd": 0.28, "Ir": 0.25, "Se": -0.13}, "mean_basin_volumes_Å3": {"Pd": 15.7, "Ir": 17.3, "Se": 21.8}}, "structure": {"cell": {"a": 11.861, "b": 3.722, "c": 8.152, "beta": 94.54}, "sites": [["Pd", "4i", 0.3321, 0, 0.6686], ["Ir", "2a", 0, 0, 0], ["Se", "4i", 0.1961, 0, 0.1297], ["Se", "4i", 0.1347, 0, 0.5281], ["Se", "4i", 0.5298, 0, 0.8061]], "relaxed_in": "r²SCAN+rVV10", "starting_structure": "a calculated one from the Alexandria database"}, "ground_state": {"method": "r²SCAN+rVV10", "program": "our DFT code", "energy_above_hull_meV_per_atom": 11, "magnetic_order": "none"}, "notes_on_the_results": {"notes": ["The remaining notes are on the crystal's structure and ground state.", "The crystal's relaxation moved far from the starting structure."]}, "run_times": {"this_property": ["Our DFT code, r²SCAN+rVV10 single point with Bader charges (9 atoms, 540 k-points): 18 s on 16 vCPUs (AMD EPYC)."]}}